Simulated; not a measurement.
{"formula": "RbSn3Cl7", "space_group": "C2/m", "property": "Bader charges", "method": {"name": "r²SCAN+rVV10, with Bader's analysis of the density", "program": "our DFT code", "known_error": "In our tests on over 100 crystals, our DFT code's and VASP's mean charges of an element differed by 0.01 e in the median, and by about 0.3 e at most, in perchlorates, where our DFT code's match a calculation with all the electrons."}, "notes": ["A Bader charge is not an oxidation state: in a salt it's usually smaller, and in an alloy it also counts how the atoms share the space.", "Our own script averages the atoms' charges, and gives any maximum of the density on a bond between two like atoms of a non-metal or metalloid to those atoms.", "The values leave out spin–orbit coupling.", "The remaining notes are on the crystal's structure and ground state.", "The gap of a halide in r²SCAN+rVV10 is typically 25 to 35% too narrow, by our tests."], "values": {"mean_charges_e": {"Rb": 0.88, "Sn": 1.35, "Cl": -0.7}, "mean_basin_volumes_Å3": {"Rb": 29.1, "Sn": 22.1, "Cl": 30.8}}, "structure": {"cell": {"a": 8.908, "b": 10.406, "c": 6.981, "beta": 106.25}, "sites": [["Rb", "2a", 0, 0, 0], ["Sn", "2b", 0, 0.5, 0], ["Sn", "4h", 0, 0.2703, 0.5], ["Cl", "2c", 0, 0, 0.5], ["Cl", "4i", 0.3464, 0, 0.2988], ["Cl", "8j", 0.18, 0.2955, 0.2201]], "relaxed_in": "r²SCAN+rVV10", "starting_structure": "a calculated one from the Alexandria database"}, "ground_state": {"method": "r²SCAN+rVV10", "program": "our DFT code", "energy_above_hull_meV_per_atom": 79, "magnetic_order": "none"}, "run_times": {"this_property": ["Our DFT code, r²SCAN+rVV10 single point with Bader charges (11 atoms, 144 k-points): 10 s on 16 vCPUs (Intel Xeon)."]}}